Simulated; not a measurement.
{"material": "amorphous Zr₄₃Hf₂₉Ta₂₈ oxide", "family": "optical oxide films and glasses", "design": {"base": "Zr", "second": "Ta", "second_percent": 28, "third": "Hf", "third_percent": 29, "fourth": null, "fourth_percent": 0}, "nominal_atomic_percent": {"Hf": 9.24, "O": 68.15, "Ta": 8.92, "Zr": 13.69}, "method": "One cell of this glass, which learned potentials quenched from the melt and DFT then relaxed. One cell's values scatter about the glass's. Springs kept the hot anions from pairing. So fast a quench leaves more disorder than a real glass has, and the composition may really crystallise or unmix. VASP then calculated the cells in r²SCAN+rVV10 at one k-point, without spin. A cell counts as relaxed if no force is over 0.15 eV/Å. A learned potential proposes how the ions follow a strain or a field, and directions in which it slides are pinned. That can leave one cell's modulus a fifth too high. The moduli are Voigt's averages, an upper bound. Neighbours are counted within 1.32 times the cation's usual distance to its three nearest anions, and their means are over the cations. The mean bond length averages each kind of bond's median. The formation energy is from the elements' crystals and molecules, whose runs had their own cutoff and k-meshes, with no correction. The electrons' responses are plain r²SCAN's. The spectrum is of independent electrons on a finer mesh, with the empty bands raised by HSE06's shift. Tauc's line is fitted where α is 30,000 to 200,000 per cm, and no gap is given where it ends well below the cells' lowest transitions. The index is at 633 nm, from ε∞ in a finite field, with that spectrum's dispersion.", "check_against_measurements": {"summary": "Against measurements on dense films and bulk glasses of oxides and oxynitrides, this method's mean error, and its root-mean-square error in a change, were: density 1% low and 5% (45 cases); Young's modulus 18% low and 21% (29 cases); index 1% high and 3% (34 cases); dielectric constant κ 3% low and 37% (76 cases); Tauc gap 13% low and 23% (31 cases, and 1 with no value). Over amorphous materials of all sorts, they were 1% high and 2% for 50 bond lengths, and 1% high and 13% for 53 coordination numbers. No formation energy or thermal conductivity was compared.", "properties": {"density": {"bar": "met", "least_change_taken_as_resolved": "12%"}, "Young's modulus": {"bar": "missed, with an error in a change of 21% (23% among films), against a bar of 11% and 64% for predicting no change", "least_change_taken_as_resolved": "26%"}, "refractive index": {"bar": "missed, with an error in a change of 4.1% among films, against a bar of 3.5% and 19% for predicting no change", "least_change_taken_as_resolved": "7%"}, "dielectric constant κ": {"bar": "missed, with an error in a change of 37% (45% among films), against a bar of 15% and 90% for predicting no change", "least_change_taken_as_resolved": "57%"}, "Tauc gap": {"bar": "missed, with an error in a change of 23%, against a bar of 9% and 39% for predicting no change", "least_change_taken_as_resolved": "26%"}, "mean bond length": {"bar": "missed, with an error in a change of 2.7% among films, against a bar of 2% and 22% for predicting no change", "least_change_taken_as_resolved": "4%"}, "mean coordination number": {"bar": "missed, with an error in a change of 13% (15% among films), against a bar of 10% and 69% for predicting no change", "least_change_taken_as_resolved": "17%"}}}, "known_limit": "In the comparison with measurements, five of nine films with much La or Zr had a calculated κ of 1.6 to 1.8 times the measured one, though two of LaLuO₃ had a third too little. So a rise in κ that comes from adding either may not be real.", "atoms_in_the_cell": {"Hf": 9, "O": 66, "Ta": 8, "Zr": 14}, "density_g_per_cm3": 7.425, "youngs_modulus_gpa": 109.283, "mean_coordination": 6.29, "mean_bond_length_angstrom": 2.078, "formation_energy_ev_per_atom": -3.48, "bulk_modulus_gpa": 73.341, "shear_modulus_gpa": 43.655, "failures": [], "structure_from_the_learned_potential": {"cubic_cell_side_angstrom": 10.724, "positions_angstrom": {"Hf": [[2.163, 6.128, 4.165], [3.197, 8.517, 6.379], [8.608, 4.136, 2.734], [7.978, 0.1, 3.754], [5.849, 3.281, 4.319], [8.472, 4.015, 6.495], [0.402, 3.037, 8.696], [6.375, 2.14, 9.234], [8.22, 5.053, 9.833]], "O": [[4.237, 5.239, 8.067], [0.773, 4.849, 10.059], [3.198, 3.989, 0.168], [2.01, 9.884, 1.827], [2.041, 0.567, 8.803], [3.762, 6.846, 5.167], [6.322, 7.047, 5.45], [10.557, 10.667, 6.714], [8.359, 5.448, 1.08], [10.219, 0.432, 0.99], [0.537, 2.905, 4.27], [0.173, 7.46, 1.647], [10.13, 3.264, 1.641], [4.604, 2.264, 8.259], [7.427, 1.107, 10.633], [0.802, 6.841, 5.363], [8.379, 8.025, 0.481], [6.562, 3.878, 10.259], [3.573, 9.217, 4.464], [9.53, 5.724, 3.401], [1.504, 6.308, 7.869], [4.41, 10.694, 9.873], [2.424, 3.527, 8.528], [6.823, 0.3, 8.123], [1.628, 9.009, 7.426], [2.034, 0.915, 4.408], [4.589, 0.616, 2.683], [4.274, 10.222, 6.704], [4.954, 5.91, 0.833], [7.79, 2.466, 7.792], [9.236, 3.244, 9.992], [5.5, 4.342, 6.022], [4.923, 8.757, 1.703], [4.459, 7.854, 7.817], [9.75, 8.196, 6.897], [2.582, 4.385, 5.303], [8.87, 6.048, 6.005], [6.412, 9.081, 10.119], [7.068, 8.22, 7.645], [2.721, 7.3, 2.63], [6.797, 7.159, 2.682], [10.199, 4.474, 7.496], [9.348, 6.671, 8.956], [8.776, 8.692, 3.847], [6.791, 6.615, 9.605], [6.473, 1.38, 4.543], [1.223, 2.267, 10.466], [4.034, 2.268, 5.202], [2.735, 7.17, 10.538], [7.843, 3.815, 4.631], [8.133, 10.289, 5.913], [1.223, 2.307, 6.834], [1.823, 4.627, 2.851], [0.877, 9.096, 10.168], [8.267, 1.928, 2.402], [4.949, 2.028, 0.296], [2.09, 2.182, 2.122], [7.34, 4.958, 7.863], [10.112, 0.387, 3.865], [7.246, 10.254, 2.049], [10.129, 1.221, 8.731], [6.576, 3.998, 2.517], [9.148, 9.779, 8.785], [4.193, 3.615, 3.056], [9.307, 2.041, 6.04], [6.156, 9.508, 4.403]], "Ta": [[9.04, 1.797, 0.667], [8.216, 8.194, 9.311], [8.665, 0.646, 7.415], [1.783, 8.144, 1.111], [0.651, 10.104, 8.621], [0.353, 1.354, 5.497], [2.474, 2.936, 3.922], [10.525, 6.519, 6.978]], "Zr": [[5.343, 9.676, 8.419], [1.255, 3.882, 1.028], [6.174, 7.43, 0.758], [5.121, 7.919, 3.754], [3.718, 3.605, 6.885], [8.966, 7.284, 2.364], [2.61, 5.592, 9.344], [5.563, 10.674, 1.085], [4.602, 0.243, 4.635], [8.085, 8.146, 5.69], [0.894, 0.589, 2.478], [3.21, 1.903, 9.827], [5.078, 3.997, 1.126], [5.866, 6.269, 7.316]]}}, "structure_relaxed_by_dft": {"cubic_cell_side_angstrom": 10.641, "positions_angstrom": {"Hf": [[2.106, 6.174, 4.144], [3.013, 8.338, 6.308], [8.566, 4.038, 2.716], [7.84, 0.053, 3.733], [5.789, 3.276, 4.308], [8.569, 4.017, 6.411], [0.445, 2.994, 8.688], [6.232, 2.087, 9.08], [8.179, 4.954, 9.716]], "O": [[4.276, 5.116, 8.091], [0.84, 4.883, 10.06], [3.128, 3.945, 0.303], [1.922, 9.977, 1.75], [1.958, 0.509, 8.845], [3.814, 6.736, 5.086], [6.429, 6.938, 5.302], [10.511, 10.541, 6.658], [8.375, 5.308, 1.044], [10.0, 0.296, 0.937], [0.521, 2.878, 4.25], [0.207, 7.438, 1.769], [10.103, 2.941, 1.778], [4.474, 2.197, 8.16], [7.266, 1.02, 10.463], [1.061, 7.128, 5.543], [8.329, 7.901, 0.379], [6.518, 3.826, 10.103], [3.458, 9.107, 4.42], [9.486, 5.653, 3.338], [1.712, 6.141, 7.878], [4.423, 0.001, 9.76], [2.421, 3.488, 8.608], [6.668, 0.359, 7.883], [1.563, 8.824, 7.556], [2.041, 0.914, 4.339], [4.585, 0.644, 2.659], [4.053, 10.115, 6.658], [4.811, 5.848, 0.416], [7.756, 2.517, 7.751], [9.237, 3.192, 9.988], [5.361, 4.338, 5.969], [4.83, 8.695, 1.59], [4.403, 7.735, 7.665], [9.601, 8.138, 7.271], [2.482, 4.44, 5.285], [9.163, 6.05, 5.93], [6.379, 8.997, 9.926], [6.995, 8.153, 7.51], [2.779, 7.278, 2.598], [6.665, 7.038, 2.514], [10.257, 4.463, 7.508], [9.43, 6.483, 8.97], [8.671, 8.568, 3.808], [6.829, 6.555, 9.431], [6.397, 1.37, 4.571], [1.159, 2.218, 10.481], [3.963, 2.293, 5.154], [2.696, 7.33, 10.405], [7.791, 3.811, 4.612], [8.127, 10.161, 5.841], [1.379, 2.292, 6.765], [1.727, 4.669, 2.866], [0.647, 8.979, 10.164], [8.033, 1.873, 2.325], [4.911, 2.056, 0.302], [2.155, 2.238, 2.124], [7.391, 5.004, 7.656], [9.993, 0.438, 3.836], [7.204, 10.073, 1.996], [10.051, 1.236, 8.632], [6.529, 4.013, 2.502], [8.899, 9.877, 8.778], [4.159, 3.747, 3.064], [9.32, 2.054, 6.031], [6.039, 9.446, 4.345]], "Ta": [[8.863, 1.686, 0.613], [8.243, 8.082, 9.094], [8.558, 0.671, 7.337], [1.762, 8.196, 1.137], [0.532, 9.996, 8.61], [0.431, 1.295, 5.465], [2.469, 2.983, 3.898], [10.623, 6.497, 7.182]], "Zr": [[5.262, 9.569, 8.249], [1.164, 3.892, 1.081], [6.085, 7.395, 0.6], [5.059, 7.842, 3.665], [3.546, 3.578, 6.871], [8.87, 7.204, 2.268], [2.823, 5.558, 9.501], [5.532, 10.6, 1.047], [4.46, 0.227, 4.609], [8.147, 8.001, 5.676], [0.742, 0.791, 2.364], [3.142, 1.835, 9.816], [5.061, 3.996, 1.09], [5.778, 6.164, 7.137]]}}, "run_times": ["melt and quench on the learned potential PET-MAD-S 1.6 (with VASP's single points, to correct its pressure), 6 runs (97 to 104 atoms): 3,277 to 8,104 s each on 4 vCPUs (AMD EPYC, Intel Xeon).", "r²SCAN+rVV10 relaxation in VASP, 6 runs (97 to 104 atoms): 492 to 1,084 s each on 16 vCPUs (AMD EPYC, Intel Xeon).", "r²SCAN response to a field in VASP, 4 runs (97 to 104 atoms): 888 to 2,644 s each on 16 vCPUs (AMD EPYC, Intel Xeon).", "r²SCAN+rVV10 force constants in VASP, 4 runs (97 to 104 atoms): 425 to 994 s each on 16 vCPUs (AMD EPYC, Intel Xeon).", "r²SCAN+rVV10 elastic constants in VASP, 6 runs (97 to 104 atoms): 807 to 1,318 s each on 16 vCPUs (AMD EPYC, Intel Xeon).", "HSE06 levels in VASP, 4 runs (97 to 104 atoms): 174 to 440 s each on 16 vCPUs (AMD EPYC, Intel Xeon).", "r²SCAN optical spectrum in VASP, 4 runs (97 to 104 atoms): 926 to 1,032 s each on 16 vCPUs (AMD EPYC).", "r²SCAN response to a field in VASP (again, by damped steps, as the Born charges had missed their sum rule) (100 atoms): 3,295 s on 16 vCPUs (AMD EPYC)."]}